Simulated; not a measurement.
{"material": "amorphous Al₀.₈Nd₀.₂O₁.₅ on GaN", "family": "amorphous insulators on GaN and silicon carbide", "design": {"channel": "GaN", "host": "Al", "guest": "Nd", "share": 0.2, "nitrogen": 0}, "what": "one periodic stack of amorphous Al₀.₈Nd₀.₂O₁.₅ and GaN(0001), with two interfaces", "formula": "Al40Ga120Nd10H18N120O84", "method": "Quenched from the melt with the learned potential PET-MAD, and partly relaxed in r²SCAN (our DFT code) with the channel's inner planes held. The barriers use this stack's line-up, HSE06 edges for the channel, and dielectric-dependent PBE0 edges for the vibrating glass. The channel is two mirrored halves, whose backs are capped with hydrogen and face each other across a gap.", "check_against_measurements": {"summary": "Barriers for holes were compared with 18 photoemission values from three groups, mostly of simple oxides on GaN. A change of insulator within one group's values was 0.63 eV off, against 1.03 eV for predicting no change, but among the metal oxides alone it was hardly better than predicting no change. Barriers for electrons failed the same check (1.6 eV off, no better than no change), and oxynitrides, the interface's own dipole and the other properties are unchecked.", "properties": {"barrier for holes": {"bar": "missed, with an error in a change of 0.63 eV, where 0.5 was allowed and predicting no change gives 1.03", "least_change_taken_as_resolved": "0.65 eV"}}, "failed": {"barrier for electrons": "an error in a change of 1.63 eV, against a bar of 0.50 and 1.60 for predicting no change"}}, "known_limit": "Against 12 measured cases on GaN and SiC, ten of this method's conduction edges were within about 0.8 eV, as often high as low. MgO's was about 3 eV too low, and that of an oxide of Al and Ti 1.5 eV too high. So a change in the barrier for electrons between insulators was no better than predicting none. Where our DFT code holds a lanthanide's 4f shell in the core, it uses pslibrary's PAW files with an added f projector. That projector was set by agreement with VASP, so a repeat in VASP isn't wholly independent.", "caveats": ["The learned potential treated Nd as La. DFT has Nd with its 4f shell in the core, so the edges leave out any 4f levels.", "By our own rule, a cell is partly crystallised if its cations' strongest Bragg peak is over half a perfect crystal's. Glassy ones have 0.15 to 0.4 of it, and some lie between.", "The hybrid's gaps of these glasses can miss those of real films by about 2 eV either way. Silica's is 9.9 eV against a measured 8.9 (Afanas'ev and Stesmans, 2000), and MgO's barriers on GaN are 2.3 eV for holes and 0.1 for electrons, against a measured 1.2 and 2.8 (Supardan and colleagues, 2019)."], "against_photoemission": "This very pair wasn't compared. In the check's Al₂O₃ on GaN, the insulator's conduction edge over the channel's valence edge is 0.13 eV above the median of 3 series of measurements (whose values span 0.8 eV), and the barrier for holes is within 0.1 eV of the median of 2 series of measurements (whose values span 0.8 eV). This design may miss by another amount.", "quench_ps": 13.8, "partly_crystallised": false, "strongest_bragg_peak_of_the_cations": 0.276, "barriers_ev": {"electrons": 2.526, "holes": 1.041}, "r2scan_gap_at_one_k_point_ev": 1.735, "largest_force_left_ev_angstrom": 0.041, "structure_from_learned_potential": {"lattice_angstrom": [[9.567, 5.524, 0.0], [-9.567, 5.524, 0.0], [0.0, 0.0, 46.834]], "sites_fractional": [["Ga", 0.9949, 0.4914, 0.5995], ["Ga", 0.1635, 0.8302, 0.5977], ["Ga", 0.9931, 0.9936, 0.5994], ["Ga", 0.158, 0.3262, 0.5954], ["Ga", 0.3309, 0.6637, 0.5977], ["Ga", 0.3257, 0.1593, 0.5991], ["Ga", 0.4914, 0.4911, 0.5992], ["Ga", 0.6639, 0.8233, 0.5985], ["Ga", 0.4974, 0.9964, 0.5968], ["Ga", 0.665, 0.3288, 0.6003], ["Ga", 0.8314, 0.6552, 0.6027], ["Ga", 0.8254, 0.1576, 0.5966], ["N", 0.1616, 0.6594, 0.5859], ["N", 0.3316, 0.9978, 0.5844], ["N", 0.1592, 0.1589, 0.5844], ["N", 0.328, 0.4958, 0.5846], ["N", 0.4998, 0.8295, 0.5848], ["N", 0.4972, 0.3276, 0.5867], ["N", 0.6637, 0.6553, 0.5865], ["N", 0.8263, 0.9916, 0.5849], ["N", 0.6618, 0.1635, 0.5847], ["N", 0.8302, 0.4922, 0.5856], ["N", 0.9934, 0.8253, 0.5863], ["N", 0.9919, 0.3262, 0.5841], ["Ga", 0.1656, 0.6654, 0.5437], ["Ga", 0.3331, 0.0002, 0.5431], ["Ga", 0.1656, 0.1649, 0.5431], ["Ga", 0.3334, 0.5, 0.543], ["Ga", 0.5007, 0.8331, 0.5432], ["Ga", 0.5001, 0.3326, 0.5442], ["Ga", 0.6671, 0.6647, 0.5443], ["Ga", 0.8328, 0.9987, 0.5433], ["Ga", 0.6661, 0.1671, 0.5432], ["Ga", 0.8329, 0.4995, 0.5441], ["Ga", 0.9983, 0.8317, 0.5442], ["Ga", 0.9989, 0.3332, 0.5428], ["N", 0.0, 0.5, 0.53], ["N", 0.1667, 0.8333, 0.53], ["N", 0.0, 0.0, 0.53], ["N", 0.1667, 0.3333, 0.53], ["N", 0.3333, 0.6667, 0.53], ["N", 0.3333, 0.1667, 0.53], ["N", 0.5, 0.5, 0.53], ["N", 0.6667, 0.8333, 0.53], ["N", 0.5, 0.0, 0.53], ["N", 0.6667, 0.3333, 0.53], ["N", 0.8333, 0.6667, 0.53], ["N", 0.8333, 0.1667, 0.53], ["Ga", 0.0, 0.5, 0.4882], ["Ga", 0.1667, 0.8333, 0.4882], ["Ga", 0.0, 0.0, 0.4882], ["Ga", 0.1667, 0.3333, 0.4882], ["Ga", 0.3333, 0.6667, 0.4882], ["Ga", 0.3333, 0.1667, 0.4882], ["Ga", 0.5, 0.5, 0.4882], ["Ga", 0.6667, 0.8333, 0.4882], ["Ga", 0.5, 0.0, 0.4882], ["Ga", 0.6667, 0.3333, 0.4882], ["Ga", 0.8333, 0.6667, 0.4882], ["Ga", 0.8333, 0.1667, 0.4882], ["N", 0.1667, 0.6667, 0.4745], ["N", 0.3333, 1.0, 0.4745], ["N", 0.1667, 0.1667, 0.4745], ["N", 0.3333, 0.5, 0.4745], ["N", 0.5, 0.8333, 0.4745], ["N", 0.5, 0.3333, 0.4745], ["N", 0.6667, 0.6667, 0.4745], ["N", 0.8333, 1.0, 0.4745], ["N", 0.6667, 0.1667, 0.4745], ["N", 0.8333, 0.5, 0.4745], ["N", 0.0, 0.8333, 0.4745], ["N", 1.0, 0.3333, 0.4745], ["Ga", 0.1667, 0.6667, 0.4327], ["Ga", 0.3333, 1.0, 0.4327], ["Ga", 0.1667, 0.1667, 0.4327], ["Ga", 0.3333, 0.5, 0.4327], ["Ga", 0.5, 0.8333, 0.4327], ["Ga", 0.5, 0.3333, 0.4327], ["Ga", 0.6667, 0.6667, 0.4327], ["Ga", 0.8333, 1.0, 0.4327], ["Ga", 0.6667, 0.1667, 0.4327], ["Ga", 0.8333, 0.5, 0.4327], ["Ga", 0.0, 0.8333, 0.4327], ["Ga", 1.0, 0.3333, 0.4327], ["N", 0.0, 0.5, 0.4191], ["N", 0.1667, 0.8333, 0.4191], ["N", 0.0, 0.0, 0.4191], ["N", 0.1667, 0.3333, 0.4191], ["N", 0.3333, 0.6667, 0.4191], ["N", 0.3333, 0.1667, 0.4191], ["N", 0.5, 0.5, 0.4191], ["N", 0.6667, 0.8333, 0.4191], ["N", 0.5, 0.0, 0.4191], ["N", 0.6667, 0.3333, 0.4191], ["N", 0.8333, 0.6667, 0.4191], ["N", 0.8333, 0.1667, 0.4191], ["Ga", 0.0, 0.5, 0.3773], ["Ga", 0.1667, 0.8333, 0.3773], ["Ga", 0.0, 0.0, 0.3773], ["Ga", 0.1667, 0.3333, 0.3773], ["Ga", 0.3333, 0.6667, 0.3773], ["Ga", 0.3333, 0.1667, 0.3773], ["Ga", 0.5, 0.5, 0.3773], ["Ga", 0.6667, 0.8333, 0.3773], ["Ga", 0.5, 0.0, 0.3773], ["Ga", 0.6667, 0.3333, 0.3773], ["Ga", 0.8333, 0.6667, 0.3773], ["Ga", 0.8333, 0.1667, 0.3773], ["N", 0.1667, 0.6667, 0.3636], ["N", 0.3333, 1.0, 0.3636], ["N", 0.1667, 0.1667, 0.3636], ["N", 0.3333, 0.5, 0.3636], ["N", 0.5, 0.8333, 0.3636], ["N", 0.5, 0.3333, 0.3636], ["N", 0.6667, 0.6667, 0.3636], ["N", 0.8333, 1.0, 0.3636], ["N", 0.6667, 0.1667, 0.3636], ["N", 0.8333, 0.5, 0.3636], ["N", 0.0, 0.8333, 0.3636], ["N", 1.0, 0.3333, 0.3636], ["H", 0.3333, 1.0, 0.3418], ["H", 0.1667, 0.1667, 0.3418], ["H", 0.3333, 0.5, 0.3418], ["H", 0.5, 0.8333, 0.3418], ["H", 0.6667, 0.6667, 0.3418], ["H", 0.6667, 0.1667, 0.3418], ["H", 0.8333, 0.5, 0.3418], ["H", 0.0, 0.8333, 0.3418], ["H", 1.0, 0.3333, 0.3418], ["Ga", 0.0007, 0.501, 0.0005], ["Ga", 0.168, 0.8362, 0.9998], ["Ga", 0.0071, 0.0118, 0.0019], ["Ga", 0.1767, 0.3387, 0.0035], ["Ga", 0.333, 0.6691, 0.0027], ["Ga", 0.3399, 0.1706, 0.9998], ["Ga", 0.5089, 0.5138, 0.0005], ["Ga", 0.675, 0.838, 0.9993], ["Ga", 0.5053, 0.0045, 0.9987], ["Ga", 0.6674, 0.337, 0.9993], ["Ga", 0.8349, 0.6608, 0.0001], ["Ga", 0.8341, 0.1693, 0.9982], ["N", 0.1656, 0.6682, 0.0147], ["N", 0.3372, 0.0003, 0.0133], ["N", 0.1756, 0.1715, 0.0152], ["N", 0.3399, 0.5069, 0.0155], ["N", 0.5047, 0.8367, 0.0122], ["N", 0.5046, 0.3432, 0.0131], ["N", 0.6764, 0.6745, 0.014], ["N", 0.8368, 0.0063, 0.0137], ["N", 0.6694, 0.171, 0.0133], ["N", 0.8345, 0.4971, 0.0145], ["N", 0.9997, 0.837, 0.0125], ["N", 0.0036, 0.3341, 0.0125], ["Ga", 0.166, 0.6668, 0.0559], ["Ga", 0.3341, 0.9998, 0.0551], ["Ga", 0.1683, 0.1668, 0.0564], ["Ga", 0.3349, 0.501, 0.0565], ["Ga", 0.5013, 0.8347, 0.055], ["Ga", 0.5008, 0.3348, 0.0551], ["Ga", 0.6682, 0.6679, 0.0555], ["Ga", 0.8335, 0.001, 0.0553], ["Ga", 0.6671, 0.1674, 0.055], ["Ga", 0.833, 0.4992, 0.0558], ["Ga", 0.9998, 0.8334, 0.055], ["Ga", 0.9995, 0.3329, 0.0552], ["N", 0.0, 0.5, 0.0691], ["N", 0.1667, 0.8333, 0.0691], ["N", 0.0, 0.0, 0.0691], ["N", 0.1667, 0.3333, 0.0691], ["N", 0.3333, 0.6667, 0.0691], ["N", 0.3333, 0.1667, 0.0691], ["N", 0.5, 0.5, 0.0691], ["N", 0.6667, 0.8333, 0.0691], ["N", 0.5, 0.0, 0.0691], ["N", 0.6667, 0.3333, 0.0691], ["N", 0.8333, 0.6667, 0.0691], ["N", 0.8333, 0.1667, 0.0691], ["Ga", 0.0, 0.5, 0.1109], ["Ga", 0.1667, 0.8333, 0.1109], ["Ga", 0.0, 0.0, 0.1109], ["Ga", 0.1667, 0.3333, 0.1109], ["Ga", 0.3333, 0.6667, 0.1109], ["Ga", 0.3333, 0.1667, 0.1109], ["Ga", 0.5, 0.5, 0.1109], ["Ga", 0.6667, 0.8333, 0.1109], ["Ga", 0.5, 0.0, 0.1109], ["Ga", 0.6667, 0.3333, 0.1109], ["Ga", 0.8333, 0.6667, 0.1109], ["Ga", 0.8333, 0.1667, 0.1109], ["N", 0.1667, 0.6667, 0.1246], ["N", 0.3333, 1.0, 0.1246], ["N", 0.1667, 0.1667, 0.1246], ["N", 0.3333, 0.5, 0.1246], ["N", 0.5, 0.8333, 0.1246], ["N", 0.5, 0.3333, 0.1246], ["N", 0.6667, 0.6667, 0.1246], ["N", 0.8333, 1.0, 0.1246], ["N", 0.6667, 0.1667, 0.1246], ["N", 0.8333, 0.5, 0.1246], ["N", 0.0, 0.8333, 0.1246], ["N", 1.0, 0.3333, 0.1246], ["Ga", 0.1667, 0.6667, 0.1664], ["Ga", 0.3333, 1.0, 0.1664], ["Ga", 0.1667, 0.1667, 0.1664], ["Ga", 0.3333, 0.5, 0.1664], ["Ga", 0.5, 0.8333, 0.1664], ["Ga", 0.5, 0.3333, 0.1664], ["Ga", 0.6667, 0.6667, 0.1664], ["Ga", 0.8333, 1.0, 0.1664], ["Ga", 0.6667, 0.1667, 0.1664], ["Ga", 0.8333, 0.5, 0.1664], ["Ga", 0.0, 0.8333, 0.1664], ["Ga", 1.0, 0.3333, 0.1664], ["N", 0.0, 0.5, 0.18], ["N", 0.1667, 0.8333, 0.18], ["N", 0.0, 0.0, 0.18], ["N", 0.1667, 0.3333, 0.18], ["N", 0.3333, 0.6667, 0.18], ["N", 0.3333, 0.1667, 0.18], ["N", 0.5, 0.5, 0.18], ["N", 0.6667, 0.8333, 0.18], ["N", 0.5, 0.0, 0.18], ["N", 0.6667, 0.3333, 0.18], ["N", 0.8333, 0.6667, 0.18], ["N", 0.8333, 0.1667, 0.18], ["Ga", 0.0, 0.5, 0.2218], ["Ga", 0.1667, 0.8333, 0.2218], ["Ga", 0.0, 0.0, 0.2218], ["Ga", 0.1667, 0.3333, 0.2218], ["Ga", 0.3333, 0.6667, 0.2218], ["Ga", 0.3333, 0.1667, 0.2218], ["Ga", 0.5, 0.5, 0.2218], ["Ga", 0.6667, 0.8333, 0.2218], ["Ga", 0.5, 0.0, 0.2218], ["Ga", 0.6667, 0.3333, 0.2218], ["Ga", 0.8333, 0.6667, 0.2218], ["Ga", 0.8333, 0.1667, 0.2218], ["N", 0.1667, 0.6667, 0.2355], ["N", 0.3333, 1.0, 0.2355], ["N", 0.1667, 0.1667, 0.2355], ["N", 0.3333, 0.5, 0.2355], ["N", 0.5, 0.8333, 0.2355], ["N", 0.5, 0.3333, 0.2355], ["N", 0.6667, 0.6667, 0.2355], ["N", 0.8333, 1.0, 0.2355], ["N", 0.6667, 0.1667, 0.2355], ["N", 0.8333, 0.5, 0.2355], ["N", 0.0, 0.8333, 0.2355], ["N", 1.0, 0.3333, 0.2355], ["H", 0.3333, 1.0, 0.2573], ["H", 0.1667, 0.1667, 0.2573], ["H", 0.3333, 0.5, 0.2573], ["H", 0.5, 0.8333, 0.2573], ["H", 0.6667, 0.6667, 0.2573], ["H", 0.6667, 0.1667, 0.2573], ["H", 0.8333, 0.5, 0.2573], ["H", 0.0, 0.8333, 0.2573], ["H", 1.0, 0.3333, 0.2573], ["Nd", 0.2776, 0.6944, 0.7234], ["O", 0.4544, 0.1311, 0.9102], ["Al", 0.5844, 0.7161, 0.9335], ["O", 0.2736, 0.7844, 0.7742], ["Nd", 0.6775, 0.7298, 0.827], ["Al", 0.3474, 0.8452, 0.6504], ["O", 0.6593, 0.7849, 0.6384], ["O", 0.1388, 0.3203, 0.6352], ["O", 0.8444, 0.7313, 0.8581], ["O", 0.437, 0.4813, 0.6387], ["O", 0.5069, 0.7756, 0.7884], ["O", 0.6916, 0.0793, 0.7895], ["O", 0.9169, 0.8778, 0.6884], ["Al", 0.1241, 0.809, 0.7691], ["O", 0.2263, 0.2556, 0.6843], ["O", 0.7107, 0.696, 0.7268], ["Al", 0.4346, 0.5014, 0.8819], ["O", 0.8495, 0.4438, 0.6937], ["O", 0.1275, 0.8965, 0.9061], ["Al", 0.8346, 0.7218, 0.7547], ["O", 0.4666, 0.9372, 0.8296], ["Al", 0.3391, 0.5147, 0.9496], ["O", 0.6272, 0.4007, 0.7683], ["Al", 0.8962, 0.3236, 0.8425], ["O", 0.7138, 0.2086, 0.8453], ["Al", 0.3603, 0.9976, 0.7268], ["O", 0.1892, 0.8635, 0.732], ["O", 0.2033, 0.8512, 0.6356], ["Nd", 0.9386, 0.8398, 0.9381], ["O", 0.4079, 0.5609, 0.9153], ["O", 0.8167, 0.1532, 0.9588], ["O", 0.5368, 0.8397, 0.9199], ["Nd", 0.5415, 0.2576, 0.8634], ["O", 0.1597, 0.7679, 0.8626], ["O", 0.1365, 0.9795, 0.7801], ["O", 0.5855, 0.4781, 0.8831], ["O", 0.7176, 0.9643, 0.8491], ["O", 0.0533, 0.2677, 0.9205], ["O", 0.4188, 0.1227, 0.7547], ["O", 0.7236, 0.9637, 0.7384], ["O", 0.1084, 0.4397, 0.7278], ["O", 0.5073, 0.0, 0.6376], ["O", 0.2994, 0.8376, 0.685], ["Al", 0.2886, 0.1414, 0.7712], ["Al", 0.8827, 0.2433, 0.9255], ["O", 0.6975, 0.8615, 0.9595], ["O", 0.4854, 0.6518, 0.8614], ["Al", 0.8384, 0.4726, 0.6566], ["O", 0.4739, 0.6484, 0.6885], ["O", 0.9639, 0.9769, 0.6378], ["Al", 0.5088, 0.1735, 0.946], ["O", 0.3625, 0.1675, 0.9618], ["Nd", 0.628, 0.3054, 0.7262], ["Al", 0.8315, 0.4787, 0.9411], ["Al", 0.2848, 0.3133, 0.6505], ["O", 0.7215, 0.7259, 0.913], ["Al", 0.8133, 0.8849, 0.7175], ["Nd", 0.3999, 0.7824, 0.8782], ["O", 0.1447, 0.8027, 0.9614], ["Al", 0.8165, 0.8944, 0.6602], ["O", 0.3605, 0.1212, 0.702], ["Al", 0.1114, 0.6531, 0.834], ["O", 0.0505, 0.096, 0.8148], ["O", 0.2699, 0.3615, 0.8697], ["O", 0.4782, 0.5253, 0.8034], ["O", 0.4792, 0.9335, 0.7273], ["Al", 0.6487, 0.0475, 0.8274], ["Al", 0.1418, 0.2018, 0.9434], ["Nd", 0.1862, 0.3262, 0.8209], ["Al", 0.6607, 0.1475, 0.6532], ["O", 0.3671, 0.7015, 0.6374], ["O", 0.6324, 0.4104, 0.826], ["Al", 0.0783, 0.7225, 0.8956], ["O", 0.4298, 0.6049, 0.7423], ["O", 0.8272, 0.3573, 0.9158], ["Al", 0.533, 0.5874, 0.7166], ["Al", 0.9815, 0.2961, 0.6516], ["O", 0.9958, 0.1821, 0.7646], ["Al", 0.3322, 0.2614, 0.7112], ["O", 0.6477, 0.1348, 0.6901], ["O", 0.8981, 0.6234, 0.9077], ["O", 0.9574, 0.6644, 0.756], ["O", 0.9945, 0.0448, 0.8791], ["O", 0.5092, 0.5834, 0.9635], ["Nd", 0.1495, 0.9685, 0.6735], ["Al", 0.9373, 0.3634, 0.7125], ["Nd", 0.8426, 0.5097, 0.7962], ["O", 0.3525, 0.2504, 0.8009], ["Al", 0.408, 0.5866, 0.7785], ["O", 0.2677, 0.6546, 0.8268], ["O", 0.9262, 0.9058, 0.7471], ["Al", 0.1159, 0.2282, 0.8877], ["O", 0.2312, 0.4509, 0.7789], ["O", 0.246, 0.2427, 0.7446], ["O", 0.994, 0.509, 0.9601], ["O", 0.5386, 0.0342, 0.9587], ["O", 0.8162, 0.1572, 0.6367], ["O", 0.2966, 0.0916, 0.8636], ["Al", 0.6659, 0.9199, 0.7736], ["Al", 0.489, 0.6545, 0.6525], ["Al", 0.5238, 0.3956, 0.7975], ["O", 0.685, 0.3139, 0.6409], ["O", 0.9321, 0.32, 0.8055], ["O", 0.8309, 0.2959, 0.7449], ["O", 0.7659, 0.6663, 0.7888], ["O", 0.2868, 0.6297, 0.9636], ["O", 0.9515, 0.2609, 0.6867], ["Al", 0.2748, 0.0661, 0.901], ["O", 0.0634, 0.7373, 0.8082], ["Al", 0.8461, 0.0641, 0.8744], ["O", 0.4966, 0.4145, 0.7117], ["Al", 0.1566, 0.6597, 0.9489], ["Nd", 0.0793, 0.9347, 0.8425], ["Al", 0.6365, 0.9923, 0.7089], ["Al", 0.7568, 0.6291, 0.8879], ["Al", 0.1481, 0.3342, 0.7501], ["O", 0.1845, 0.669, 0.9123], ["O", 0.9597, 0.5016, 0.844], ["O", 0.8241, 0.6236, 0.9612], ["O", 0.8005, 0.9184, 0.7925], ["Al", 0.664, 0.991, 0.9402], ["O", 0.7224, 0.9262, 0.6874], ["O", 0.6635, 0.3359, 0.9589], ["Al", 0.8585, 0.2154, 0.7752], ["O", 0.035, 0.0524, 0.9629], ["O", 0.9743, 0.2482, 0.8635], ["O", 0.2298, 0.351, 0.9645], ["Al", 0.3709, 0.8011, 0.8047], ["O", 0.7745, 0.0776, 0.9077], ["O", 0.2991, 0.1718, 0.6371], ["O", 0.8369, 0.6144, 0.6404], ["O", 0.9751, 0.4506, 0.6392], ["Al", 0.979, 0.015, 0.7796], ["O", 0.22, 0.1828, 0.9129]]}, "structure_after_r2scan": {"lattice_angstrom": [[9.567, 5.524, 0.0], [-9.567, 5.524, 0.0], [0.0, 0.0, 46.834]], "sites_fractional": [["Ga", 0.9957, 0.4927, 0.5997], ["Ga", 0.165, 0.8313, 0.5981], ["Ga", 0.9941, 0.9959, 0.5994], ["Ga", 0.1592, 0.3281, 0.5957], ["Ga", 0.3322, 0.6658, 0.5988], ["Ga", 0.3261, 0.1625, 0.5998], ["Ga", 0.4936, 0.4946, 0.5994], ["Ga", 0.6655, 0.8258, 0.5991], ["Ga", 0.4988, 0.9988, 0.5975], ["Ga", 0.6663, 0.3304, 0.6008], ["Ga", 0.8328, 0.6569, 0.6028], ["Ga", 0.8265, 0.1596, 0.5973], ["N", 0.1631, 0.6608, 0.5861], ["N", 0.3327, 0.0004, 0.5849], ["N", 0.1602, 0.161, 0.5843], ["N", 0.3293, 0.4984, 0.5849], ["N", 0.5006, 0.8312, 0.5852], ["N", 0.4984, 0.33, 0.5871], ["N", 0.6654, 0.6583, 0.5866], ["N", 0.8269, 0.9936, 0.585], ["N", 0.663, 0.1652, 0.5849], ["N", 0.8311, 0.4936, 0.5856], ["N", 0.9952, 0.8274, 0.5865], ["N", 0.9927, 0.3276, 0.5842], ["Ga", 0.1659, 0.6655, 0.544], ["Ga", 0.3333, 0.0007, 0.5435], ["Ga", 0.1657, 0.1651, 0.5433], ["Ga", 0.3334, 0.5005, 0.5433], ["Ga", 0.5007, 0.8333, 0.5436], ["Ga", 0.5002, 0.3329, 0.5445], ["Ga", 0.6674, 0.6652, 0.5445], ["Ga", 0.8327, 0.999, 0.5435], ["Ga", 0.6662, 0.1673, 0.5434], ["Ga", 0.8329, 0.4995, 0.5443], ["Ga", 0.9985, 0.8319, 0.5445], ["Ga", 0.9988, 0.3332, 0.543], ["N", 0.0, 0.5, 0.53], ["N", 0.1667, 0.8333, 0.53], ["N", 0.0, 0.0, 0.53], ["N", 0.1667, 0.3333, 0.53], ["N", 0.3333, 0.6667, 0.53], ["N", 0.3333, 0.1667, 0.53], ["N", 0.5, 0.5, 0.53], ["N", 0.6667, 0.8333, 0.53], ["N", 0.5, 0.0, 0.53], ["N", 0.6667, 0.3333, 0.53], ["N", 0.8333, 0.6667, 0.53], ["N", 0.8333, 0.1667, 0.53], ["Ga", 0.0, 0.5, 0.4882], ["Ga", 0.1667, 0.8333, 0.4882], ["Ga", 0.0, 0.0, 0.4882], ["Ga", 0.1667, 0.3333, 0.4882], ["Ga", 0.3333, 0.6667, 0.4882], ["Ga", 0.3333, 0.1667, 0.4882], ["Ga", 0.5, 0.5, 0.4882], ["Ga", 0.6667, 0.8333, 0.4882], ["Ga", 0.5, 0.0, 0.4882], ["Ga", 0.6667, 0.3333, 0.4882], ["Ga", 0.8333, 0.6667, 0.4882], ["Ga", 0.8333, 0.1667, 0.4882], ["N", 0.1667, 0.6667, 0.4745], ["N", 0.3333, 1.0, 0.4745], ["N", 0.1667, 0.1667, 0.4745], ["N", 0.3333, 0.5, 0.4745], ["N", 0.5, 0.8333, 0.4745], ["N", 0.5, 0.3333, 0.4745], ["N", 0.6667, 0.6667, 0.4745], ["N", 0.8333, 1.0, 0.4745], ["N", 0.6667, 0.1667, 0.4745], ["N", 0.8333, 0.5, 0.4745], ["N", 0.0, 0.8333, 0.4745], ["N", 1.0, 0.3333, 0.4745], ["Ga", 0.1667, 0.6667, 0.4327], ["Ga", 0.3333, 1.0, 0.4327], ["Ga", 0.1667, 0.1667, 0.4327], ["Ga", 0.3333, 0.5, 0.4327], ["Ga", 0.5, 0.8333, 0.4327], ["Ga", 0.5, 0.3333, 0.4327], ["Ga", 0.6667, 0.6667, 0.4327], ["Ga", 0.8333, 1.0, 0.4327], ["Ga", 0.6667, 0.1667, 0.4327], ["Ga", 0.8333, 0.5, 0.4327], ["Ga", 0.0, 0.8333, 0.4327], ["Ga", 1.0, 0.3333, 0.4327], ["N", 0.0, 0.5, 0.4191], ["N", 0.1667, 0.8333, 0.4191], ["N", 0.0, 0.0, 0.4191], ["N", 0.1667, 0.3333, 0.4191], ["N", 0.3333, 0.6667, 0.4191], ["N", 0.3333, 0.1667, 0.4191], ["N", 0.5, 0.5, 0.4191], ["N", 0.6667, 0.8333, 0.4191], ["N", 0.5, 0.0, 0.4191], ["N", 0.6667, 0.3333, 0.4191], ["N", 0.8333, 0.6667, 0.4191], ["N", 0.8333, 0.1667, 0.4191], ["Ga", 0.0, 0.5, 0.3773], ["Ga", 0.1667, 0.8333, 0.3773], ["Ga", 0.0, 0.0, 0.3773], ["Ga", 0.1667, 0.3333, 0.3773], ["Ga", 0.3333, 0.6667, 0.3773], ["Ga", 0.3333, 0.1667, 0.3773], ["Ga", 0.5, 0.5, 0.3773], ["Ga", 0.6667, 0.8333, 0.3773], ["Ga", 0.5, 0.0, 0.3773], ["Ga", 0.6667, 0.3333, 0.3773], ["Ga", 0.8333, 0.6667, 0.3773], ["Ga", 0.8333, 0.1667, 0.3773], ["N", 0.1667, 0.6667, 0.3636], ["N", 0.3333, 1.0, 0.3636], ["N", 0.1667, 0.1667, 0.3636], ["N", 0.3333, 0.5, 0.3636], ["N", 0.5, 0.8333, 0.3636], ["N", 0.5, 0.3333, 0.3636], ["N", 0.6667, 0.6667, 0.3636], ["N", 0.8333, 1.0, 0.3636], ["N", 0.6667, 0.1667, 0.3636], ["N", 0.8333, 0.5, 0.3636], ["N", 0.0, 0.8333, 0.3636], ["N", 1.0, 0.3333, 0.3636], ["H", 0.3333, 1.0, 0.3418], ["H", 0.1667, 0.1667, 0.3418], ["H", 0.3333, 0.5, 0.3418], ["H", 0.5, 0.8333, 0.3418], ["H", 0.6667, 0.6667, 0.3418], ["H", 0.6667, 0.1667, 0.3418], ["H", 0.8333, 0.5, 0.3418], ["H", 0.0, 0.8333, 0.3418], ["H", 1.0, 0.3333, 0.3418], ["Ga", 0.001, 0.5021, 0.0004], ["Ga", 0.1681, 0.8371, 0.9995], ["Ga", 0.0065, 0.0124, 0.0012], ["Ga", 0.1766, 0.3392, 0.0032], ["Ga", 0.3332, 0.6695, 0.0026], ["Ga", 0.3403, 0.1715, 0.9997], ["Ga", 0.5091, 0.5145, 0.0003], ["Ga", 0.6746, 0.8388, 0.9988], ["Ga", 0.5053, 0.0057, 0.9982], ["Ga", 0.6678, 0.3383, 0.9993], ["Ga", 0.8354, 0.6627, 0.9998], ["Ga", 0.8337, 0.17, 0.9978], ["N", 0.1661, 0.6691, 0.0146], ["N", 0.3375, 0.0009, 0.0132], ["N", 0.1752, 0.1719, 0.0149], ["N", 0.3399, 0.5071, 0.0155], ["N", 0.5047, 0.8378, 0.0121], ["N", 0.5049, 0.3442, 0.0133], ["N", 0.6764, 0.6756, 0.0139], ["N", 0.8368, 0.0071, 0.0135], ["N", 0.6694, 0.1718, 0.0132], ["N", 0.8351, 0.4987, 0.0144], ["N", 0.0004, 0.8386, 0.0125], ["N", 0.0037, 0.3349, 0.0124], ["Ga", 0.166, 0.667, 0.0558], ["Ga", 0.3342, 0.9998, 0.0549], ["Ga", 0.1682, 0.1668, 0.0561], ["Ga", 0.3348, 0.501, 0.0564], ["Ga", 0.5014, 0.835, 0.0548], ["Ga", 0.5008, 0.335, 0.055], ["Ga", 0.6682, 0.6682, 0.0553], ["Ga", 0.8335, 0.0011, 0.055], ["Ga", 0.6671, 0.1675, 0.0548], ["Ga", 0.833, 0.4994, 0.0556], ["Ga", 0.9998, 0.8337, 0.0548], ["Ga", 0.9993, 0.333, 0.0549], ["N", 0.0, 0.5, 0.0691], ["N", 0.1667, 0.8333, 0.0691], ["N", 0.0, 0.0, 0.0691], ["N", 0.1667, 0.3333, 0.0691], ["N", 0.3333, 0.6667, 0.0691], ["N", 0.3333, 0.1667, 0.0691], ["N", 0.5, 0.5, 0.0691], ["N", 0.6667, 0.8333, 0.0691], ["N", 0.5, 0.0, 0.0691], ["N", 0.6667, 0.3333, 0.0691], ["N", 0.8333, 0.6667, 0.0691], ["N", 0.8333, 0.1667, 0.0691], ["Ga", 0.0, 0.5, 0.1109], ["Ga", 0.1667, 0.8333, 0.1109], ["Ga", 0.0, 0.0, 0.1109], ["Ga", 0.1667, 0.3333, 0.1109], ["Ga", 0.3333, 0.6667, 0.1109], ["Ga", 0.3333, 0.1667, 0.1109], ["Ga", 0.5, 0.5, 0.1109], ["Ga", 0.6667, 0.8333, 0.1109], ["Ga", 0.5, 0.0, 0.1109], ["Ga", 0.6667, 0.3333, 0.1109], ["Ga", 0.8333, 0.6667, 0.1109], ["Ga", 0.8333, 0.1667, 0.1109], ["N", 0.1667, 0.6667, 0.1246], ["N", 0.3333, 1.0, 0.1246], ["N", 0.1667, 0.1667, 0.1246], ["N", 0.3333, 0.5, 0.1246], ["N", 0.5, 0.8333, 0.1246], ["N", 0.5, 0.3333, 0.1246], ["N", 0.6667, 0.6667, 0.1246], ["N", 0.8333, 1.0, 0.1246], ["N", 0.6667, 0.1667, 0.1246], ["N", 0.8333, 0.5, 0.1246], ["N", 0.0, 0.8333, 0.1246], ["N", 1.0, 0.3333, 0.1246], ["Ga", 0.1667, 0.6667, 0.1664], ["Ga", 0.3333, 1.0, 0.1664], ["Ga", 0.1667, 0.1667, 0.1664], ["Ga", 0.3333, 0.5, 0.1664], ["Ga", 0.5, 0.8333, 0.1664], ["Ga", 0.5, 0.3333, 0.1664], ["Ga", 0.6667, 0.6667, 0.1664], ["Ga", 0.8333, 1.0, 0.1664], ["Ga", 0.6667, 0.1667, 0.1664], ["Ga", 0.8333, 0.5, 0.1664], ["Ga", 0.0, 0.8333, 0.1664], ["Ga", 1.0, 0.3333, 0.1664], ["N", 0.0, 0.5, 0.18], ["N", 0.1667, 0.8333, 0.18], ["N", 0.0, 0.0, 0.18], ["N", 0.1667, 0.3333, 0.18], ["N", 0.3333, 0.6667, 0.18], ["N", 0.3333, 0.1667, 0.18], ["N", 0.5, 0.5, 0.18], ["N", 0.6667, 0.8333, 0.18], ["N", 0.5, 0.0, 0.18], ["N", 0.6667, 0.3333, 0.18], ["N", 0.8333, 0.6667, 0.18], ["N", 0.8333, 0.1667, 0.18], ["Ga", 0.0, 0.5, 0.2218], ["Ga", 0.1667, 0.8333, 0.2218], ["Ga", 0.0, 0.0, 0.2218], ["Ga", 0.1667, 0.3333, 0.2218], ["Ga", 0.3333, 0.6667, 0.2218], ["Ga", 0.3333, 0.1667, 0.2218], ["Ga", 0.5, 0.5, 0.2218], ["Ga", 0.6667, 0.8333, 0.2218], ["Ga", 0.5, 0.0, 0.2218], ["Ga", 0.6667, 0.3333, 0.2218], ["Ga", 0.8333, 0.6667, 0.2218], ["Ga", 0.8333, 0.1667, 0.2218], ["N", 0.1667, 0.6667, 0.2355], ["N", 0.3333, 1.0, 0.2355], ["N", 0.1667, 0.1667, 0.2355], ["N", 0.3333, 0.5, 0.2355], ["N", 0.5, 0.8333, 0.2355], ["N", 0.5, 0.3333, 0.2355], ["N", 0.6667, 0.6667, 0.2355], ["N", 0.8333, 1.0, 0.2355], ["N", 0.6667, 0.1667, 0.2355], ["N", 0.8333, 0.5, 0.2355], ["N", 0.0, 0.8333, 0.2355], ["N", 1.0, 0.3333, 0.2355], ["H", 0.3333, 1.0, 0.2573], ["H", 0.1667, 0.1667, 0.2573], ["H", 0.3333, 0.5, 0.2573], ["H", 0.5, 0.8333, 0.2573], ["H", 0.6667, 0.6667, 0.2573], ["H", 0.6667, 0.1667, 0.2573], ["H", 0.8333, 0.5, 0.2573], ["H", 0.0, 0.8333, 0.2573], ["H", 1.0, 0.3333, 0.2573], ["Nd", 0.2862, 0.6988, 0.7264], ["O", 0.4576, 0.1393, 0.9099], ["Al", 0.5856, 0.7174, 0.933], ["O", 0.2758, 0.7728, 0.7759], ["Nd", 0.6791, 0.73, 0.8273], ["Al", 0.352, 0.8532, 0.6518], ["O", 0.6629, 0.7913, 0.639], ["O", 0.1407, 0.3245, 0.6352], ["O", 0.8461, 0.7337, 0.8579], ["O", 0.4422, 0.4898, 0.6385], ["O", 0.5148, 0.7743, 0.7907], ["O", 0.6941, 0.0759, 0.7907], ["O", 0.9205, 0.884, 0.6886], ["Al", 0.1313, 0.8096, 0.77], ["O", 0.2426, 0.2962, 0.6858], ["O", 0.7151, 0.6976, 0.7271], ["Al", 0.4397, 0.5018, 0.8821], ["O", 0.8536, 0.4461, 0.6939], ["O", 0.131, 0.9032, 0.906], ["Al", 0.8362, 0.7221, 0.7559], ["O", 0.4695, 0.9372, 0.8313], ["Al", 0.3392, 0.5142, 0.9492], ["O", 0.6456, 0.3962, 0.7701], ["Al", 0.9002, 0.3274, 0.842], ["O", 0.7166, 0.2081, 0.8469], ["Al", 0.3568, 0.9899, 0.7205], ["O", 0.197, 0.8537, 0.7334], ["O", 0.2052, 0.8508, 0.636], ["Nd", 0.9411, 0.8406, 0.9368], ["O", 0.4104, 0.5613, 0.9152], ["O", 0.8177, 0.155, 0.9585], ["O", 0.5379, 0.8403, 0.9191], ["Nd", 0.5462, 0.2594, 0.8633], ["O", 0.1684, 0.7769, 0.8633], ["O", 0.1484, 0.9826, 0.7788], ["O", 0.5888, 0.4756, 0.8842], ["O", 0.7197, 0.9614, 0.8491], ["O", 0.0515, 0.2714, 0.9199], ["O", 0.4228, 0.1289, 0.7478], ["O", 0.7259, 0.9617, 0.7397], ["O", 0.1103, 0.4453, 0.7297], ["O", 0.5104, 0.0055, 0.638], ["O", 0.3088, 0.8599, 0.6864], ["Al", 0.2989, 0.1417, 0.7688], ["Al", 0.8809, 0.2462, 0.9251], ["O", 0.6962, 0.8624, 0.9592], ["O", 0.4944, 0.6524, 0.8618], ["Al", 0.8409, 0.4758, 0.6571], ["O", 0.4795, 0.6516, 0.6896], ["O", 0.966, 0.9813, 0.6378], ["Al", 0.5121, 0.1778, 0.9457], ["O", 0.366, 0.1682, 0.962], ["Nd", 0.6355, 0.309, 0.7274], ["Al", 0.8332, 0.4835, 0.9412], ["Al", 0.2896, 0.3245, 0.6513], ["O", 0.7252, 0.7275, 0.9132], ["Al", 0.8175, 0.887, 0.7184], ["Nd", 0.3994, 0.7769, 0.8776], ["O", 0.1445, 0.8026, 0.9612], ["Al", 0.8196, 0.9025, 0.661], ["O", 0.3308, 0.1123, 0.6987], ["Al", 0.1184, 0.6586, 0.8352], ["O", 0.0649, 0.0955, 0.8152], ["O", 0.2742, 0.3652, 0.8694], ["O", 0.4781, 0.5185, 0.8049], ["O", 0.4804, 0.9297, 0.7276], ["Al", 0.6516, 0.0479, 0.8284], ["Al", 0.1356, 0.2022, 0.9427], ["Nd", 0.2186, 0.3214, 0.8206], ["Al", 0.6631, 0.1512, 0.6544], ["O", 0.3706, 0.708, 0.6386], ["O", 0.6417, 0.4183, 0.8275], ["Al", 0.0853, 0.7291, 0.8959], ["O", 0.4351, 0.6072, 0.7439], ["O", 0.8258, 0.3609, 0.916], ["Al", 0.5365, 0.5877, 0.7177], ["Al", 0.985, 0.3004, 0.6521], ["O", 0.9973, 0.185, 0.7665], ["Al", 0.3331, 0.2655, 0.7114], ["O", 0.6435, 0.1354, 0.6912], ["O", 0.9048, 0.6307, 0.9079], ["O", 0.9602, 0.6673, 0.7584], ["O", 0.9955, 0.0457, 0.8798], ["O", 0.5087, 0.5832, 0.9635], ["Nd", 0.1438, 0.9674, 0.6708], ["Al", 0.9417, 0.3658, 0.713], ["Nd", 0.8527, 0.5211, 0.799], ["O", 0.3705, 0.2486, 0.799], ["Al", 0.412, 0.5857, 0.78], ["O", 0.2751, 0.659, 0.8295], ["O", 0.9293, 0.9064, 0.7481], ["Al", 0.1162, 0.2324, 0.8869], ["O", 0.2347, 0.4506, 0.7809], ["O", 0.2474, 0.246, 0.7451], ["O", 0.9949, 0.5112, 0.9602], ["O", 0.54, 0.0362, 0.9583], ["O", 0.8181, 0.1607, 0.6373], ["O", 0.3, 0.1021, 0.8633], ["Al", 0.6741, 0.9187, 0.7753], ["Al", 0.4937, 0.6607, 0.6536], ["Al", 0.54, 0.4003, 0.7976], ["O", 0.6873, 0.3166, 0.6412], ["O", 0.9171, 0.3301, 0.8042], ["O", 0.8282, 0.2853, 0.7433], ["O", 0.7546, 0.6596, 0.7887], ["O", 0.2872, 0.6294, 0.9636], ["O", 0.956, 0.2646, 0.687], ["Al", 0.2781, 0.0749, 0.9007], ["O", 0.0702, 0.7453, 0.8099], ["Al", 0.8478, 0.0655, 0.8739], ["O", 0.5034, 0.4143, 0.7136], ["Al", 0.158, 0.6604, 0.9486], ["Nd", 0.0806, 0.9345, 0.8442], ["Al", 0.6408, 0.9961, 0.7107], ["Al", 0.7598, 0.6307, 0.8878], ["Al", 0.1494, 0.337, 0.7517], ["O", 0.1889, 0.6717, 0.9123], ["O", 0.9668, 0.5065, 0.8451], ["O", 0.8282, 0.6293, 0.9611], ["O", 0.8095, 0.9188, 0.7943], ["Al", 0.6636, 0.9915, 0.9394], ["O", 0.7273, 0.934, 0.6882], ["O", 0.6652, 0.34, 0.9592], ["Al", 0.8565, 0.2168, 0.7753], ["O", 0.0323, 0.0497, 0.962], ["O", 0.9774, 0.2489, 0.8626], ["O", 0.2266, 0.3503, 0.9642], ["Al", 0.377, 0.8002, 0.8063], ["O", 0.7744, 0.081, 0.9073], ["O", 0.2957, 0.1778, 0.6377], ["O", 0.84, 0.6175, 0.6405], ["O", 0.9767, 0.4533, 0.6393], ["Al", 0.987, 0.0176, 0.7804], ["O", 0.2204, 0.1883, 0.9129]]}, "definitions": "The barrier for holes is the channel's valence edge less the insulator's, and that for electrons is the insulator's conduction edge less the channel's. By our own rule, the glass's valence edge passes over one filled level for every 20 anions, which in oxides usually puts it 0.2 to 0.7 eV under the highest, and with nitrogen can put it further. Its conduction edge passes over up to as many empty levels that are spread over fewer than ten atoms.", "run_times": ["r²SCAN and HSE06 on the channel's crystal in our DFT code (4 atoms): 11 s on 16 vCPUs (Intel Xeon).", "melt, quench and vibrations of the glass with PET-MAD, 6 runs (115 atoms): 941 to 2,839 s each on 4 vCPUs (AMD EPYC, Intel Xeon).", "r²SCAN relaxation of the glass in our DFT code, 6 runs (115 atoms): 229 to 498 s each on 16 vCPUs (AMD EPYC, Intel Xeon).", "levels of the glass in our DFT code, once with HSE06 and twice with dielectric-dependent PBE0, 6 runs (115 atoms): 176 to 435 s each on 16 vCPUs (AMD EPYC, Intel Xeon).", "melt and quench of the insulator on the channel with PET-MAD, 10 runs (302 atoms): 724 to 2,618 s each on 16 vCPUs (AMD EPYC, Intel Xeon).", "r²SCAN relaxation of the stack in our DFT code, 10 runs (392 atoms): 469 to 1,526 s each on 16 vCPUs (AMD EPYC, Intel Xeon)."]}